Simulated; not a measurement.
{"formula": "Pr3AsS5Cl2", "space_group": "Cc", "property": "band gap", "method": {"name": "HSE06, without phonons or spin–orbit coupling", "program": "our DFT code", "known_error": "In our tests on six semiconductors with 4f electrons in the core, HSE06's gap was narrower than the measured one, mostly an edge of absorption, by 0.35 eV on average and by up to 0.6."}, "notes": ["Real 4f levels can lie within the gap, and absorb light below it.", "Coordinates of k are in the reciprocal axes of the conventional cell.", "The remaining notes are on the crystal's structure and ground state.", "Pr is calculated as trivalent, with its 4f electrons held in the core, so their moment and levels are left out. Its PAW file is pslibrary's, regenerated with an added f projector that was set by agreement with VASP."], "structure": {"cell": {"a": 22.158, "b": 6.982, "c": 7.1, "beta": 98.95}, "sites": [["Pr", "4a", 0, 0.2025, 0], ["Pr", "4a", 0.1533, 0.208, 0.6494], ["Pr", "4a", 0.2997, 0.2105, 0.1339], ["As", "4a", 0.4536, 0.1902, 0.9435], ["S", "4a", 0.0304, 0.4235, 0.6646], ["S", "4a", 0.0736, 0.0546, 0.3287], ["S", "4a", 0.2295, 0.0553, 0.3947], ["S", "4a", 0.3864, 0.0499, 0.4705], ["S", "4a", 0.4187, 0.4164, 0.1294], ["Cl", "4a", 0.1606, 0.3925, 0.0153], ["Cl", "4a", 0.2845, 0.3993, 0.7682]], "relaxed_in": "r²SCAN", "starting_structure": "a calculated one from the Materials Project"}, "values": {"band_gap_eV": 3.13, "gap_type": "direct", "valence_top_at": "zone-boundary point k = (1, 0, 0)", "conduction_bottom_at": "zone-boundary point k = (1, 0, 0)", "least_direct_gap_eV": 3.13}, "ground_state": {"method": "r²SCAN", "program": "our DFT code", "energy_above_hull_meV_per_atom": 0, "band_gap_eV": 2.55, "magnetic_order_without_4f_moments": "none"}, "run_times": {"this_property": ["Our DFT code, HSE06 single point with band energies (22 atoms, 25 k-points, bands at 6 k-points): 5.2 min on 32 vCPUs (AMD EPYC)."]}}